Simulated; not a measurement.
{"property": "adsorption energy", "adsorbate": "C2F6", "adsorbate_name": "hexafluoroethane", "adsorbate_formula": "C2F6", "surface": "α-cristobalite SiO₂(101) with 4.9 single silanols per nm²", "series": ["Adsorption of the fluorocarbons on α-cristobalite SiO₂(101) with 4.9 single silanols per nm², changing the carbon frame", "Adsorption of C2F6 on the metals, nitrides and oxides that meet in selective deposition, changing the surface"], "definition": "The energy of the slab with one adsorbate, less those of the relaxed clean slab and the free adsorbate, so that a negative one means binding. It has no zero-point, thermal or spin–orbit term.", "method": "Plane-wave PAW DFT, with a dipole correction and Gaussian smearing of 0.01 eV, extrapolated to none. r²SCAN+rVV10 relaxed the slabs at a cutoff of 570 eV with the Γ point. rev-vdW-DF2, RPBE-D3, HSE06-D3 and ωB97M-V are self-consistent single points on those structures, at 510 eV (570 for ωB97M-V). D3 is the dftd3 library's, with zero damping for RPBE and Becke–Johnson damping for HSE06. The free adsorbate is in a box, at Γ. The DFT code's cutoffs are the middle of a smooth edge, and its single points have its search for lower electronic states. The slab's runs have no spin, and that with the adsorbate was tested for a magnetic state.", "slab": "The slab was cut from the bulk crystal, with two sheets of tetrahedra. Its lowest layers are held at the bulk's places, and their cut bonds are capped with H. Its top was annealed with the learned potential PET-MAD-S 1.6, and r²SCAN+rVV10 then chose among several forms. Its cell has 64 O, 32 Si and 16 H, and one adsorbate on one side, which is 0.61 per nm².", "search": "The learned potential PET-MAD with D3 and another learned potential proposed poses from 240 starts and 48 further moves. DFT took a few steps in 10 trials, and went on to relax 4. The search was for the whole molecule, and didn't look for its reactions, whose products may lie much lower. Starts were put in contact, so a barrier may lie between the gas and a structure here.", "known_errors": "Against 14 measured energies of small molecules on hydroxylated silica, r²SCAN+rVV10 failed our check. It missed them by 0.51 eV on average (95% of their mean), mostly binding too strongly, and changes between like cases by 0.30 eV (326%). The other methods' errors in the energies were 83% in rev-vdW-DF2, 78% in RPBE-D3, 101% in HSE06-D3 and 93% in ωB97M-V. All but one of those cases set a powder against the best site of a small patch of glass, which has deep hollows and strained Si. They leave out additions across a Si–O bond, by a rule made after the first results. On quartz, the one crystal, r²SCAN+rVV10's error was 5%. None of those adsorbates had F. In 76 adsorptions of molecules on silicon and, less often, its oxide and nitride, mostly weak ones, the mean differences from our values corrected to CCSD(T) were 8% (0.05 eV) for r²SCAN+rVV10, 10% for rev-vdW-DF2, 12% for ωB97M-V, 15% for RPBE-D3 and 17% for HSE06-D3. In 70 random cases, two searches that were at least as thorough as this one differed by over 0.05 eV in five (by up to 1.2 eV, or about 50%), and in a sixth only one of them found a minimum with the molecule whole. So a lower structure is missed in a few per cent or more. In 25 cases, 1.3 to 2 times the area moved the energy by 0.02 eV on average (1%), and 0.19 at most. In 27 cases on nine crystalline faces, a slab half as thick again moved it by 0.01 eV on average (1%) and 0.08 at most, but on rutile TiO₂(110) the thickness moved it by up to 0.3 eV (12%).", "adsorption_energy_eV": {"r²SCAN+rVV10": -0.32, "rev-vdW-DF2": -0.22, "RPBE-D3": -0.15, "HSE06-D3": -0.22, "ωB97M-V": -0.31}, "agreement": "The 5 functionals agree on the sign. They span 0.17 eV, or 53% of r²SCAN+rVV10's value.", "in_r²SCAN+rVV10": {"geometry": {"about": "A bond here is a distance within 0.4 Å of the sum of two covalent radii, or 0.3 Å with H.", "binding": "No atom of it is within bonding distance of the surface, and it has no ordinary hydrogen bond.", "pair_that_comes_nearest_to_a_bond_ang": {"adsorbate F to surface Si": 3.28}, "height_of_its_lowest_F_over_the_outermost_O_ang": 0.57, "its_most_changed_bonds_free_and_adsorbed_ang": {"C–F": [[1.332, 1.329], [1.332, 1.334], [1.332, 1.331], [1.332, 1.331]], "C–C": [[1.546, 1.549]]}, "largest_move_in_the_slab_but_for_H_ang": {"O": 0.05}, "shortest_distance_to_its_periodic_images_ang": 9.64}, "parts_of_the_energy_eV": {"straining_the_slab": 0.0, "straining_the_adsorbate": 0.0, "joining_the_two_in_those_shapes": -0.32}, "rVV10's_term_within_the_whole_eV": -0.23, "bader_charges_e": {"net_on_the_adsorbate's_atoms": -0.02}, "dipole_of_the_free_adsorbate_debye": 0.0, "shift_of_the_vacuum_level_on_adsorption_eV": -0.01, "other_relaxed_structures": [{"binding": "No atom of it is within bonding distance of the surface. It accepts 1 hydrogen bond.", "energy_from_the_same_zero_eV": -0.3}], "structure": {"about": "In Å, from the slab's nearest atom, with z along the outward normal.", "cell_ang": [[12.857, 0.0, 0.0], [-2.052, 12.692, 0.0], [0.0, 0.0, 29.0]], "adsorbate": ["F -1.03 3.40 3.84", "C 0.29 3.55 3.72", "F 0.78 4.06 4.85", "F 0.55 4.39 2.72", "C 0.95 2.17 3.45", "F 0.44 1.64 2.33", "F 0.69 1.36 4.47", "F 2.26 2.31 3.31"], "nearest_atoms_of_the_slab": ["O 0.00 0.00 0.00", "H -2.32 0.75 1.95", "O 3.23 4.58 1.44", "O -1.13 3.33 0.44", "O 1.41 3.50 -0.21", "O 0.05 5.67 -0.15", "O 2.59 0.16 0.45", "O -2.74 1.59 1.76", "Si -0.06 4.11 -0.50", "H 4.14 4.53 1.76", "Si 1.33 -0.85 0.35", "O 0.99 -1.57 1.77", "H 0.37 7.67 1.79", "Si -2.40 2.32 0.35", "Si 2.96 3.89 -0.01", "O -0.53 7.72 1.46", "H 3.04 7.04 1.91", "O 3.78 2.50 -0.14"]}}, "orbital_levels_from_the_vacuum_eV": {"about": "A thin slab's edges differ from a thick crystal's, and may be those of either face. An empty level within 1.2 eV of the vacuum is left out.", "r²SCAN+rVV10": {"clean_slab_over_the_whole_zone": {"highest_filled": -8.31, "lowest_empty": -1.59}, "free_adsorbate": {"highest_filled": -9.94}, "with_the_adsorbate_on_the_mesh": {"highest_filled": -8.3, "lowest_empty": -1.57, "shares_of_those_on_the_adsorbate": [0.0, 0.04]}}, "HSE06": {"clean_slab_over_the_whole_zone": {"highest_filled": -9.17, "lowest_empty": -1.4}, "free_adsorbate": {"highest_filled": -11.03}, "with_the_adsorbate_on_the_mesh": {"highest_filled": -9.17, "lowest_empty": -1.37, "shares_of_those_on_the_adsorbate": [0.0, 0.06]}}}, "runs_below": "They are those on the slab with its adsorbate, and any that ran out of memory. The references' had like inputs, and are left out with their warnings. The first steps were stopped after six on purpose, which the DFT code can call a failure.", "run_times": ["relaxations with a learned potential, and not DFT (120 atoms): 21 s on one shared H100.", "search for poses with the learned potential PET-MAD-S 1.6.0 and D3 (120 atoms): 1,369 s on 16 vCPUs (AMD EPYC).", "r²SCAN+rVV10 first steps from several poses in the DFT code, 3 runs (120 atoms): 123 to 473 s each on 8 vCPUs (AMD EPYC, Intel Xeon).", "r²SCAN+rVV10 relaxation, 4 runs (120 atoms): 24 to 92 s each on 8 vCPUs (AMD EPYC).", "r²SCAN+rVV10 single point, 3 runs (120 atoms): 126 to 225 s each on 8 vCPUs (AMD EPYC, Intel Xeon).", "rev-vdW-DF2 and RPBE single points (120 atoms): 43 s on 8 vCPUs (AMD EPYC).", "HSE06 single point (120 atoms): 19 s on one H200.", "ωB97M-V single point (120 atoms): 23 s on one H200."]}